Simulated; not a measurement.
{"formula": "DyPS4", "space_group": "I4_1/acd", "property": "point defect", "of": {"defect": "interstitial Li"}, "method": {"name": "r²SCAN supercell at one k-point, searched from several starting structures in PBEsol, corrected for its size, and set against HSE06's band edges", "program": "VASP 6.6.1, with our DFT code for the band edges and the permittivity, and pydefect 0.10.1 for the correction"}, "notes": ["Charges from +1 to −1 were calculated, in a supercell of 48 atoms whose images lie 10.7 Å apart. There, at one mean-value k-point, away from Γ, VASP relaxed seven defect structures with PBEsol, and then, with r²SCAN, the best at each charge that the defect held. A relaxation stops, often at its first step in the second functional, once it is predicted to gain under 4 meV more in the first or 8 meV in the second, and that gain is counted. One that runs out of steps may have up to 50 meV left. The size correction (after Kumagai and Oba) uses a static permittivity of 10.3 to 11.7 by axis.", "Aligned by the mean electrostatic potential, HSE06's valence-band top lies 0.41 eV below r²SCAN's, and its conduction-band bottom 0.22 eV above r²SCAN's, whose gap is 2.58 eV with the supercell's settings. The 4f electrons of Dy are held in the core, so any band edge, level or trapping that they would bring is left out. Unless it is said below, a deep level stays put while those edges move, so its depth changes by that edge's shift.", "Only its likeliest places were calculated, so a lower one may have been missed. Only the nearest neighbours are listed, so longer bonds may be left out. HSE06 often makes so wide a gap too narrow, by a few tenths of an eV or, in the widest, by over 2 eV, so levels may lie further from one edge or both than is given, and one just inside the true gap may be missed. The edges' error also passes into the formation energies of charged states, and of those with a shallow or localised carrier.", "The remaining notes are on the crystal's structure and ground state.", "Dy is calculated as trivalent, with its 4f electrons held in the core, so their moment and levels are left out. Its PAW file is pslibrary's, regenerated with an added f projector that was set by agreement with VASP.", "The gap in r²SCAN is usually too narrow, but the 4f levels that are left out, above all Pr's and Tb's, can really lie inside a wide gap, and make the real one narrower still."], "caution": "Some of these results are doubtful; see the notes after them.", "values": {"host_band_gap_eV": 3.21, "stable_charges": [1], "further_charges_may_be_stable": true, "transition_levels": [], "formation_energy_with_fermi_level_at_valence_band_top_eV": {"+1": -1.08}, "formation_energy_with_fermi_level_in_mid_gap_eV": 0.53, "growth_for_these_energies": {"favours_the_defect": "most", "chemical_potentials_from_elements_at_0_K_eV": {"Li": -2.29}, "in_equilibrium_with": ["elemental P", "solid Dy₂S₃ (structure by analogy)", "solid Li₄P₂S₆"]}}, "structure": {"origin_choice": 2, "cell": {"a": 10.723, "c": 19.05}, "sites": [["Dy", "8a", 0, 0.25, 0.375], ["Dy", "8b", 0, 0.25, 0.125], ["P", "16e", 0.0376, 0, 0.25], ["S", "32g", 0.0661, 0.0042, 0.8394], ["S", "32g", 0.0878, 0.1134, 0.0033]], "relaxed_in": "r²SCAN", "starting_structure": "a measured one from the Crystallography Open Database"}, "ground_state": {"method": "r²SCAN", "program": "our DFT code", "energy_above_hull_meV_per_atom": 0, "magnetic_order_without_4f_moments": "none"}, "notes_on_the_results": {"notes": ["At a charge of +1, it has 4 S at 2.38 Å and 2 P at 2.82 to 2.85 Å. At a charge of −1, it has 5 S at 2.49 to 2.84 Å and 1 P at 2.87 Å, and one P atom has moved 0.7 Å off its site.", "From its element at 0 K, whatever else that would form, it costs 2.29 eV less.", "At a charge of −1 the defect has more electrons than its kind usually holds. The extra electrons may be trapped on the host's atoms beside it, and no run shows whether they would be lower if trapped far away.", "These further numbers aren't settled. A state at a charge of 0 isn't counted, since a carrier might trap itself more deeply. If it is counted, then by r²SCAN's own states, at +1, 0 and −1, the metastable (+1/0) lies 0.15 eV below the conduction-band bottom. A carrier in a wide orbital is counted from its band edge there, and moves with it from r²SCAN to HSE06. The energy of an electron in a wide orbital depends on the cell. At its one k-point, the perfect crystal's lowest empty level lies 0.11 eV above the conduction-band bottom. At a charge of 0 the search for a trapped electron found one that is bound by 0.70 eV, but only 24% of it lies on its leading atom. The distortion that traps the electron costs 1.17 eV, so that its light would peak at 1.33 eV.", "A charge more negative than 0 would be unusual for this defect, and isn't counted. Whether a charge more negative than +1 is stable isn't known, since that turns on an energy that this method can't give.", "These numbers aren't settled, and are only for information. With the Fermi level at the valence-band top, the formation energy came out at 4.27 eV at a charge of −1. Counted from the valence-band top, the runs put the level (+1/−1) at 2.67 eV.", "With the Fermi level less than 1.08 eV above the valence-band top its energy is below zero, so it would form until it had pushed the Fermi level back."], "on_the_method": {"known_error": "This sort of defect wasn't checked systematically, but donors' levels deeper than 0.1 eV were 0.4 eV from measured ones on average, and anion vacancies' 0.6 eV; formation energies were 0.5 eV off for Schottky and Frenkel pairs, nearly all in halides, and a like calculation of neutral oxygen vacancies was 0.8 eV off."}}, "run_times": {"this_property": ["Our DFT code, r²SCAN single point (48 atoms, 16 k-points): 21 s on 4 vCPUs (Intel Xeon).", "Our DFT code, HSE06 single point with band energies (48 atoms, 2×2×2 k-mesh, bands at 2 k-points): 3.8 min on 32 vCPUs (AMD EPYC).", "Our DFT code, r²SCAN single point with band energies (48 atoms, 16 k-points, bands at 4 k-points): 16 s on 16 vCPUs (AMD EPYC).", "Our DFT code, r²SCAN DFPT Γ-point phonons, permittivity and Born charges with their ground state (48 atoms, 16 k-points, 16-point k-mesh for the field's response in a reduced basis): 17 min on 32 vCPUs (AMD EPYC).", "pydefect, finite-size charge corrections, 14 runs: 2 to 4 s each on 4 vCPUs, summing to 41 s.", "Its runs, timed or not, include those on the perfect crystal, and any on an element, but not those behind its hull of competing phases."]}}